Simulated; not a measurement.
{"formula": "Pd6AlGe", "space_group": "P4/mmm", "property": "optical response and colour of a metal", "method": {"name": "r²SCAN", "program": "dft", "known_error": "In our tests on 21 metals, its reflectance near 633 nm missed the measured one by 4 percentage points in the median, but by 19 to 28 in copper, TiN and AuAl₂, and in an earlier test by 38 in VN."}, "notes": ["The spectrum is that of independent particles, without local fields or spin–orbit coupling. The free electrons' damping isn't calculated, but taken as 0.1 eV. The transitions between bands are smeared by 0.1 eV, and their lifetimes, which would smooth peaks and dips, are left out.", "A reflectance is a flat surface's at normal incidence, and the colour is that of its mirror reflection in daylight. They and ε are means over polarisations. The film is free-standing and has that mean ε, and the sunlight is AM1.5G. The sphere is far smaller than the wavelength, and a value for a range is a mean over photon energy.", "The lowest plasmon is taken as the first energy at which ε₁ rises through zero with an ε₂ under 2, or under 5 if that zero is sharp."], "values": {"unscreened_plasma_energy_of_free_electrons_eV": 3.99, "polarisation_of_plasmon_and_onset": "none, as they are those of the mean ε", "lowest_plasmon_eV": null, "interband_onset_eV": null, "reflectance_percent": {"450 nm": 65, "550 nm": 67, "633 nm": 61, "650 nm": 61}, "permittivity_at_633_nm": {"ε1": 3.0, "ε2": 36}, "interband_ε2": {"0.5 eV": 30, "0.75 eV": 35, "1 eV": 31, "1.25 eV": 38, "1.5 eV": 39, "2 eV": 36, "3 eV": 15, "5 eV": 5.8}, "colour_CIELAB": {"L*": 85, "a*": -4, "b*": 0, "C*": 4}, "sunlight_absorbed_by_an_opaque_piece_percent": 38, "daylight_through_a_10_nm_film_percent": 12, "width_of_hyperbolic_range_eV": 0.0, "absorption_of_a_small_sphere_in_water_um2_per_um3": {"400 to 700 nm": 11, "700 to 1350 nm": 3.4}, "mean_interband_ε2_from_800_to_2500_nm": 35}, "structure": {"cell": {"a": 3.879, "c": 7.786}, "sites": [["Pd", "1a", 0, 0, 0], ["Pd", "1b", 0, 0, 0.5], ["Pd", "4i", 0, 0.5, 0.248], ["Al", "1c", 0.5, 0.5, 0], ["Ge", "1d", 0.5, 0.5, 0.5]], "relaxed_in": "r²SCAN", "starting_structure": "a guess, made by putting other elements into another crystal's structure, and relaxing or resizing it with learned potentials"}, "ground_state": {"method": "r²SCAN", "program": "dft", "energy_above_hull_meV_per_atom": 69, "magnetic_order": "none"}, "notes_on_the_results": {"notes": ["The free electrons' plasma energy is 3.99 eV (3.9 across c and 4.1 along c). The mean ε₁ first rises through zero at 0.60 eV, but with an ε₂ of 38 that is too damped to count as a plasmon. The mean ε has no plasmon up to 24 eV.", "Up to 8 eV, the mean ε₂ of the transitions between bands has a local peak of 40 at 1.4 eV. It is already over 1 at 0.3 eV, the lowest energy that is looked at, so no onset is given.", "The absorption of a small sphere of it in water has no strong, clear peak between 0.5 and 5 eV, but rises to 86 μm² per μm³ by 5 eV. The sphere's plasmon needs ε₁ near −3.5 and a small ε₂.", "From 7.67 eV to 7.92 eV, ε₁ is negative for one polarisation and positive for another, and that is the widest of several such stretches. But to count as hyperbolic it has to be larger in size than ε₂ in both, and no such range is 0.05 eV wide. Within that stretch it comes nearest at 7.80 eV, where ε is 0.10 + 3.7i across c and −0.16 + 3.6i along c."]}, "run_times": {"this_property": ["r²SCAN single point with independent-particle optics (8 atoms, 486 k-points, 131 bands, k·p interpolation between the k-points): 1.8 min on 4 vCPUs (AMD EPYC)."]}}